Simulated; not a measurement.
{"formula": "LaMnN3", "space_group": "Cmcm", "property": "refractive index and optical absorption", "method": {"name": "r²SCAN by independent particles, moved to HSE06's gap, without excitons, local fields, phonons or spin–orbit coupling", "program": "dft", "known_error": "We have no test on magnets, and in our tests on 54 other crystals with direct gaps over 1.2 eV, it missed the refractive index measured below the gap by 3% on average."}, "notes": ["HSE06 can hold up moments and open a false gap in a compound that is really a metal, as many with one d electron or a mixed valence are.", "The onsets share the error of HSE06's gap. In our tests on 44 magnetic insulators of 3d metals, HSE06 missed the measured gap, mostly an edge of absorption, by 0.7 eV on average, and was usually too wide.", "Coordinates of k are in the reciprocal axes of the conventional cell.", "The remaining notes are on the crystal's structure and ground state.", "r²SCAN can choose the wrong magnetic order, or give one to a crystal that really has none."], "caution": "Some of these results are doubtful; see the notes after them.", "values": {"refractive_index_at_long_wavelengths": 4.47, "electronic_permittivity": 20.5, "refractive_index_at_589_nm": 3.37, "refractive_index_at_589_nm_by_polarisation": {"along a": 2.0, "along b": 4.24, "along c": 3.87}, "birefringence_at_long_wavelengths": 1.616, "birefringence_at_589_nm": 2.24, "abbe_number": null, "onset_of_direct_absorption_at_1_per_μm_eV": 0.74, "onset_above_band_gap_eV": 0.23, "onset_of_direct_absorption_at_10_per_μm_eV": 0.95, "direct_absorption_at_589_nm_per_μm": 47, "efficiency_of_an_ideal_solar_cell_0.5_μm_thick_by_direct_absorption_percent": 13.4}, "structure": {"cell": {"a": 4.012, "b": 12.126, "c": 5.489}, "sites": [["La", "4c", 0, 0.3779, 0.25], ["Mn", "4c", 0, 0.0982, 0.25], ["N", "4a", 0, 0, 0], ["N", "8g", 0.1584, 0.6985, 0.25]], "relaxed_in": "r²SCAN", "starting_structure": "a calculated one from the Alexandria database"}, "ground_state": {"method": "r²SCAN", "program": "dft", "energy_above_hull_meV_per_atom": 150, "magnetic_order": "antiferromagnetic"}, "notes_on_the_results": {"notes": ["Every transition is moved up by 0.47 eV, which makes the least direct gap 0.74 eV, as in HSE06. The band gap in HSE06 is 0.52 eV, and without phonons nothing is absorbed between the two.", "The transition across r²SCAN's least direct gap, at a point near k = (0.14, 1, 0), is weak: its Kane energy 2|p|²/m is 0.13 eV, as a mean over polarisations (0.00 along a, 0.00 along b and 0.38 along c). No transition at that point up to 3.0 eV higher has a mean Kane energy of 1 eV.", "Some polarisation reaches 1 per μm at 0.74 eV, and at 0.90 eV all of them do, a spread of 0.16 eV. By axis, it is first reached at 0.90 eV along a, 0.89 eV along b and 0.74 eV along c.", "Up to 8 eV, the mean ε₂, smoothed by 0.1 eV, has peaks of 21 at 1.1 eV, 23 at 1.8 eV and 18 at 2.4 eV.", "Light of 589 nm lies above the direct gap, so the index there is the real part of a complex one, which we haven't tested and which can change fast with the wavelength. The mean index doesn't rise from 656 nm to 486, where it is 4.22 and 2.77, so it has no Abbe number.", "The mean indices, the absorption, its onsets and the efficiency are from n and k averaged over the three principal polarisations, whose permittivities are the eigenvalues of the complex tensor. The electronic permittivity is the mean of those eigenvalues in the static limit, and so needn't be the mean index squared. At 589 nm the three polarisations have indices of 2.00, 3.87 and 4.24, and coefficients 4πk/λ of 81, 34 and 27 per μm. Where the polarisations differ much, a real film or powder can be far from their mean, depending on its grains' size and orientation. Strong transitions at lower photon energies push at least one polarisation's ε₁ near or below zero there. Local fields and those transitions' lifetimes would move and weaken that resonance, so the values at this wavelength are only rough.", "Sunlight (AM1.5G) offers 66.3 mA/cm² above the band gap of 0.52 eV, of which a film 500 nm thick on a mirror, with no reflection at its front, absorbs 57.4 by direct transitions. With only the radiative loss of a perfect absorber with that gap, a film's efficiency would be 13.4%. That is as uncertain as the absorption near the edge.", "The shift exceeds the gap that it corrects, so the strength of the absorption near the edge is uncertain. Where that absorption is strong, the index is uncertain too, even at long wavelengths. In a magnet one shift for all transitions is crude, and those within an ion's own shell, which colour many such crystals, are missing. r²SCAN misplaces the f levels of La, so the transitions from or to them are unreliable.", "The remaining notes are on the crystal's structure and ground state.", "Another structure of this formula, one from the Materials Project in space group C2/m, lies 66 meV per atom below the crystal.", "Calculated moments can open a gap as narrow as this crystal's in one that is really a metal, as r²SCAN's do in TaSe₂, though a real gap may also be wider."]}, "run_times": {"this_property": ["HSE06 single point with band energies, 4 runs (10 atoms, 48 k-points, spin-polarised): from 50 s (bands at 8 k-points) to 1.7 min (bands at 10 k-points) on 16 vCPUs (Intel Xeon), summing to 4.8 min.", "PBEsol+U single point, 2 runs (10 atoms, 36 k-points, spin-polarised): 11 to 13 s each on 4 vCPUs (Intel Xeon).", "PBEsol+U search for the lowest filling of the orbitals (10 atoms, 36 k-points, spin-polarised, light settings): 19 s on 4 vCPUs (Intel Xeon).", "HSE06 single point (10 atoms, 48 k-points, spin-polarised): 36 s on 16 vCPUs (Intel Xeon).", "r²SCAN single point with independent-particle optics (10 atoms, 648 k-points, 324-point k-mesh for the optics, 105 bands, k·p interpolation between the k-points, spin-polarised): 81 s on 16 vCPUs (Intel Xeon).", "r²SCAN single point with independent-particle optics (10 atoms, 648 k-points, 1 k-point for the optics, 47 empty bands, spin-polarised): 92 s on 16 vCPUs (Intel Xeon).", "Together these used 2.2 vCPU-hours."]}}